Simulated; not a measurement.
{"formula": "SrAg2SiS4", "space_group": "I222", "property": "refractive index and optical absorption", "method": {"name": "r²SCAN by independent particles, moved to HSE06's gap, without excitons, local fields, phonons or spin–orbit coupling", "program": "dft", "known_error": "In our tests on 54 crystals with direct gaps over 1.2 eV, it missed the refractive index measured below the gap by 3% on average, while Abbe numbers were about a quarter too high, and absorption near the edge was often only half the measured."}, "notes": ["The onsets share the error of HSE06's gap. In our tests on 80 compounds of Cu or Ag, HSE06 missed the measured gap by 0.35 eV on average, and was usually too narrow.", "Coordinates of k are in the reciprocal axes of the conventional cell.", "The remaining notes are on the crystal's structure and ground state.", "r²SCAN puts Cu's and Ag's filled d levels too high, so such a compound's gap is typically 0.6 to 1.1 eV too narrow, and can close."], "structure": {"cell": {"a": 6.747, "b": 6.841, "c": 7.626}, "sites": [["Ag", "4i", 0, 0, 0.2966], ["Sr", "2b", 0.5, 0, 0], ["Si", "2d", 0, 0.5, 0], ["S", "8k", 0.1827, 0.3164, 0.8422]], "relaxed_in": "r²SCAN", "starting_structure": "a calculated one, made by putting other elements into a structure from the Materials Project or the Crystallography Open Database and relaxing it with the learned potential PET-OMat"}, "values": {"refractive_index_at_long_wavelengths": 2.38, "electronic_permittivity": 5.65, "refractive_index_at_589_nm": 2.51, "refractive_index_at_589_nm_by_polarisation": {"along a": 2.58, "along b": 2.54, "along c": 2.4}, "birefringence_at_long_wavelengths": 0.153, "birefringence_at_589_nm": 0.179, "abbe_number": null, "onset_of_direct_absorption_at_1_per_μm_eV": 3.01, "onset_above_band_gap_eV": 1.31, "onset_of_direct_absorption_at_10_per_μm_eV": 3.63, "direct_absorption_at_589_nm_per_μm": 0, "efficiency_of_an_ideal_solar_cell_0.5_μm_thick_by_direct_absorption_percent": 4.2}, "ground_state": {"method": "r²SCAN", "program": "dft", "energy_above_hull_meV_per_atom": 0, "magnetic_order": "none"}, "notes_on_the_results": {"notes": ["Every transition is moved up by 0.59 eV, which makes the least direct gap 2.14 eV, as in HSE06. The band gap in HSE06 is 1.71 eV, and without phonons nothing is absorbed between the two.", "The transition across r²SCAN's least direct gap, at the zone-boundary point k = (0, 0, 1), is weak: its Kane energy 2|p|²/m is 0.07 eV, as a mean over polarisations (0.00 along a, 0.00 along b and 0.20 along c). The first transition at that point whose mean Kane energy is 1 eV or more lies 1.45 eV higher.", "Direct absorption that is under 1 per μm, but can still matter in a thick piece, begins at the least direct gap of 2.14 eV.", "Some polarisation reaches 1 per μm at 2.93 eV, and at 3.11 eV all of them do, a spread of 0.18 eV. By axis, it is first reached at 2.93 eV along a, 3.11 eV along b and 3.06 eV along c.", "Up to 9 eV, the mean ε₂, smoothed, has peaks of 7.8 at 5.4 eV and 8.1 at 6.5 eV.", "The mean index rises by 0.1138 from 656 to 486 nm, for an Abbe number of 13.3, which doesn't count, since the crystal absorbs at or near those wavelengths.", "Sunlight (AM1.5G) offers 22.2 mA/cm² above the band gap of 1.71 eV, of which a film 500 nm thick on a mirror, with no reflection at its front, absorbs 3.4 by direct transitions. With only the radiative loss of a perfect absorber with that gap, a film's efficiency would be 4.2%. With so indirect a gap a real film also absorbs with a phonon's help, as silicon does, and could be far more efficient."]}, "run_times": {"this_property": ["HSE06 single point (8 atoms, 96 k-points): 14 s on 16 vCPUs (AMD EPYC).", "r²SCAN single point with independent-particle optics, 2 runs (8 atoms, 108 k-points): 11 s (1 k-point for the optics, 19 empty bands) and 94 s (39 empty bands) on 4 vCPUs (AMD EPYC).", "Together these used 11 vCPU-minutes."]}}